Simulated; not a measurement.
{"formula": "Sr6P3N", "space_group": "R-3", "property": "phonon spectrum", "method": {"name": "harmonic phonons by finite displacements in r²SCAN+rVV10", "program": "The DFT code for the forces and phonopy 4.13 for the interpolation, with our own scripts for the force constants and sums", "known_error": "In our tests of r²SCAN on insulators without moments, the highest optical frequency at Γ, without any longitudinal shift, was typically 1.3% from the measured one (91 crystals) and the entropy at 298 K 1.2% (62), with nine in ten within about 6 and 4%, but one soft polar mode was 30% too low."}, "notes": ["The force constants are from frozen waves at 4 distinct wavevectors, on a superlattice that is at least 17 Å across.", "The LO–TO splitting is from Born charges and ε∞ found by perturbation theory with r²SCAN.", "The optical frequencies at Γ are without the shift of the longitudinal modes.", "The sums over the modes are given whether or not the crystal survives to each temperature, and leave out anharmonicity and thermal expansion.", "An instability between the calculated wavevectors could be missed, as could a weak one to a uniform strain.", "The Debye temperature is that of a Debye spectrum with the same mean frequency, and can lie far from the usual one, which rests on the sound waves.", "The dispersion's lines are in the reciprocal axes of the conventional cell, and run from Γ up to the wave that doubles the primitive cell. A point with * is interpolated, which is least sure for the lowest branches, and can make a real mode imaginary. At ζ = 0 the longitudinal modes have their shift for that direction.", "Wavevectors q are in the reciprocal axes of the conventional cell.", "The remaining notes are on the crystal's structure and ground state.", "The gap in r²SCAN+rVV10 is typically 20 to 30% too narrow, by our tests."], "structure": {"cell": {"a": 12.554, "c": 13.721}, "sites": [["Sr", "18f", 0.0308, 0.1982, 0.4008], ["Sr", "18f", 0.0307, 0.186, 0.8943], ["P", "18f", 0.0477, 0.2708, 0.1898], ["N", "3a", 0, 0, 0], ["N", "3b", 0, 0, 0.5]], "relaxed_in": "r²SCAN+rVV10", "starting_structure": "a calculated one from the Open Quantum Materials Database"}, "values": {"has_imaginary_modes": false, "highest_frequency_cm-1": 368, "optical_frequencies_at_gamma_cm-1": [42, 42, 60, 69, 69, 76, 88, 88, 90, 90, 92, 98, 103, 103, 106, 107, 107, 109, 117, 117, 117, 124, 134, 134, 138, 138, 145, 149, 149, 151, 151, 154, 178, 200, 207, 207, 217, 218, 219, 219, 220, 220, 220, 224, 224, 225, 225, 228, 243, 243, 251, 279, 309, 309, 331, 338, 338], "highest_longitudinal_frequency_at_gamma_cm-1": 368, "frequencies_at_zone_boundary_cm-1": {"q = (1/2, 0, 1/2)": [33, 33, 45, 49, 56, 59, 67, 71, 77, 77, 79, 86, 90, 91, 92, 98, 100, 103, 103, 108, 113, 114, 115, 118, 124, 127, 127, 138, 138, 139, 147, 151, 156, 156, 163, 176, 205, 205, 207, 210, 212, 215, 218, 220, 222, 223, 224, 226, 230, 231, 234, 241, 256, 262, 285, 309, 327, 332, 337, 360], "q = (0, 0, 3/2)": [33, 33, 52, 52, 52, 66, 70, 70, 71, 71, 82, 86, 94, 94, 96, 96, 103, 103, 106, 108, 108, 115, 125, 126, 128, 128, 128, 134, 134, 138, 146, 146, 146, 146, 151, 163, 206, 206, 208, 208, 210, 215, 218, 218, 221, 222, 222, 222, 231, 231, 240, 240, 261, 261, 292, 321, 321, 342, 348, 348], "q = (0, 1/2, 1)": [39, 40, 50, 57, 57, 58, 61, 71, 73, 78, 79, 83, 92, 94, 97, 98, 99, 106, 107, 109, 111, 112, 114, 118, 120, 122, 125, 133, 137, 142, 143, 145, 151, 157, 165, 178, 202, 205, 206, 208, 210, 216, 217, 217, 219, 221, 223, 227, 230, 232, 235, 241, 262, 269, 285, 310, 315, 335, 349, 362]}, "dispersion_cm-1": {"(ζ, 0, 0)": {"ζ = 0": [0, 0, 0, 42, 42, 60, 69, 69, 76, 88, 88, 90, 90, 92, 98, 103, 103, 106, 107, 107, 109, 117, 117, 117, 124, 134, 134, 138, 138, 145, 149, 149, 151, 152, 154, 178, 200, 207, 207, 217, 218, 219, 219, 220, 220, 222, 224, 225, 225, 228, 243, 243, 251, 269, 279, 309, 321, 331, 338, 368], "ζ = 3/4*": [39, 45, 47, 52, 56, 60, 64, 71, 75, 76, 81, 86, 89, 91, 93, 96, 99, 100, 106, 106, 111, 113, 116, 119, 124, 126, 131, 134, 138, 142, 142, 149, 150, 157, 163, 172, 204, 205, 206, 208, 213, 215, 217, 218, 220, 223, 223, 225, 228, 230, 237, 243, 257, 266, 287, 315, 316, 342, 343, 357], "ζ = 3/2": [39, 40, 50, 57, 57, 58, 61, 71, 73, 78, 79, 83, 92, 94, 97, 98, 99, 106, 107, 109, 111, 112, 114, 118, 120, 122, 125, 133, 137, 142, 143, 145, 151, 157, 165, 178, 202, 205, 206, 208, 210, 216, 217, 217, 219, 221, 223, 227, 230, 232, 235, 241, 262, 269, 285, 310, 315, 335, 349, 362]}, "(ζ, ζ, 0)": {"ζ = 0": [0, 0, 0, 42, 42, 60, 69, 69, 76, 88, 88, 90, 90, 92, 98, 103, 103, 106, 107, 107, 109, 117, 117, 117, 124, 134, 134, 138, 138, 145, 149, 149, 151, 152, 154, 178, 200, 207, 207, 217, 218, 219, 219, 220, 220, 222, 224, 225, 225, 228, 243, 243, 251, 269, 279, 309, 321, 331, 338, 368], "ζ = 1/3*": [32, 39, 44, 51, 56, 61, 66, 70, 75, 79, 81, 82, 89, 93, 95, 98, 99, 104, 106, 109, 111, 113, 115, 118, 122, 124, 130, 132, 137, 142, 144, 147, 153, 157, 165, 176, 203, 204, 206, 211, 211, 215, 217, 218, 220, 223, 224, 227, 229, 232, 235, 241, 258, 269, 284, 310, 317, 335, 345, 363], "ζ = 1/2": [39, 40, 50, 57, 57, 58, 61, 71, 73, 78, 79, 83, 92, 94, 97, 98, 99, 106, 107, 109, 111, 112, 114, 118, 120, 122, 125, 133, 137, 142, 143, 145, 151, 157, 165, 178, 202, 205, 206, 208, 210, 216, 217, 217, 219, 221, 223, 227, 230, 232, 235, 241, 262, 269, 285, 310, 315, 335, 349, 362]}, "(0, 0, ζ)": {"ζ = 0": [0, 0, 0, 42, 42, 61, 69, 69, 76, 88, 88, 90, 90, 92, 99, 103, 103, 106, 107, 107, 110, 117, 117, 117, 124, 134, 134, 138, 138, 145, 149, 149, 151, 151, 154, 178, 207, 207, 214, 217, 219, 219, 220, 220, 220, 224, 224, 224, 225, 225, 243, 243, 246, 251, 299, 309, 309, 338, 338, 352], "ζ = 3/4*": [36, 36, 55, 59, 60, 60, 66, 66, 73, 73, 76, 84, 84, 89, 94, 97, 97, 103, 107, 107, 114, 114, 116, 121, 125, 125, 129, 135, 135, 142, 145, 145, 159, 159, 162, 172, 205, 205, 207, 213, 213, 217, 219, 220, 220, 222, 222, 223, 228, 228, 242, 242, 252, 262, 291, 313, 313, 343, 347, 347], "ζ = 3/2": [33, 33, 52, 52, 52, 66, 70, 70, 71, 71, 82, 86, 94, 94, 96, 96, 103, 103, 106, 108, 108, 115, 125, 126, 128, 128, 128, 134, 134, 138, 146, 146, 146, 146, 151, 163, 206, 206, 208, 208, 210, 215, 218, 218, 221, 222, 222, 222, 231, 231, 240, 240, 261, 261, 292, 321, 321, 342, 348, 348]}}, "density_of_states": {"bin_width_cm-1": 20, "percent_of_modes": [0, 3, 6, 7, 11, 12, 10, 8, 3, 0, 14, 11, 3, 2, 2, 3, 2, 3, 1]}, "mean_frequency_cm-1": 162, "mean_frequency_by_element_cm-1": {"Sr": 115, "P": 208, "N": 306}, "debye_temperature_of_the_mean_frequency_K": 310, "widest_gap_cm-1": 22, "branch_groups": [{"branches": 36, "range_cm-1": [0, 178], "kinetic_energy_percent": {"Sr": 92}}, {"branches": 18, "range_cm-1": [200, 269], "kinetic_energy_percent": {"P": 80, "Sr": 16}}, {"branches": 1, "range_cm-1": [279, 299], "kinetic_energy_percent": {"N": 76, "P": 17}}, {"branches": 5, "range_cm-1": [309, 368], "kinetic_energy_percent": {"N": 85, "P": 11}}], "zero_point_energy_meV_per_atom": 30.1, "vibrational_free_energy_meV_per_atom": {"50 K": 29, "100 K": 25, "200 K": 4, "298 K": -28, "600 K": -169, "1000 K": -415}, "vibrational_entropy_J_per_K_mol_atoms": {"50 K": 4.7, "100 K": 13.2, "200 K": 26.6, "298 K": 35.7, "600 K": 52.5, "1000 K": 65.2}, "isochoric_heat_capacity_J_per_K_mol_atoms": {"50 K": 8.3, "100 K": 16.2, "200 K": 21.9, "298 K": 23.5, "600 K": 24.6, "1000 K": 24.8}, "isochoric_specific_heat_at_298_K_J_per_g_K": 0.371, "mean_on_site_force_constant_N_per_m": {"Sr": 81, "P": 85, "N": 80}, "rms_displacement_along_one_axis_at_298_K_Å": {"Sr": 0.118, "P": 0.119, "N": 0.113}, "rms_displacement_along_one_axis_at_0_K_Å": {"Sr": 0.046, "P": 0.057, "N": 0.067}, "rms_displacement_by_axis_at_298_K_Å": {"Sr": {"c": 0.132, "perpendicular to c": 0.111}, "P": {"c": 0.137, "perpendicular to c": 0.109}, "N": {"c": 0.121, "perpendicular to c": 0.108}}}, "ground_state": {"method": "r²SCAN+rVV10", "program": "dft", "energy_above_hull_meV_per_atom": 55, "magnetic_order": "none"}, "notes_on_the_results": {"notes": ["The zone's boundary is listed only where a wave doubles the cell. The softest mode there has 83% of its kinetic energy on Sr and 15% on P. P moves furthest."]}, "run_times": {"this_property": ["r²SCAN+rVV10 single point, 96 runs: from 11 s (20 atoms, 4×4×4 k-mesh) to 74 s (40 atoms, 32 k-points) on 16 vCPUs, summing to 69 min.", "r²SCAN DFPT permittivity and Born charges with their ground state (20 atoms, 54 k-points, further k-points of its own for the field's response): 47 s on 16 vCPUs (AMD EPYC).", "phonopy, phonon spectrum and thermal properties from given force constants (20 atoms): 6 s on 4 vCPUs (Intel Xeon).", "phonopy, phonon density of states from given force constants (20 atoms): 2 s on 4 vCPUs (Intel Xeon).", "phonopy, phonon dispersion from given force constants (20 atoms): 2 s on 4 vCPUs (Intel Xeon).", "Together these used 19 vCPU-hours."]}}